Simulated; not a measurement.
{"formula": "HIO3", "space_group": "P2_12_12_1", "property": "lattice thermal conductivity", "of": {"temperature_K": 300}, "method": {"name": "the phonons' Boltzmann equation with three-phonon, four-phonon and isotope scattering, and wave-like tunnelling between branches, on forces from r²SCAN+rVV10", "program": "The DFT code, and phono3py 4.13, with our own scripts for the force constants, the four-phonon rates and the isotopes' scattering", "known_error": "In our test of r²SCAN+rVV10 near 300 K on 14 crystals of layers or chains, and none of molecules, it was typically a factor of 1.4 from the measured value, and mostly too high. None of those was a metal or a magnet, or held hydrogen. Our first tests had four-phonon rates from the quartic constants alone. With this record's method, on r²SCAN's or r²SCAN+rVV10's forces from the DFT code, 68 crystals' conductivities near 300 K lay a median of 12% above their measured values, and missed them by a factor of 1.3 on average. Most of those have no molecular ion."}, "notes": ["The conductivity is a mean over directions, for the perfect lattice as it is at 0 K, whether or not that survives to this temperature.", "The force constants were fitted to the forces in 70 randomly displaced supercells, with Born charges found by perturbation theory with r²SCAN.", "Across weak bonds the value is the least sure: in three layered crystals, other random supercells moved it by 11 to 24%, and the ratio of the best direction to the worst by up to 37%.", "The strongest bonds set the cubic forces' share, which says little of a loosely held atom.", "The carriers' medians are weighted by the heat that each mode carries, and that of the free path needn't be the product of the other two. These medians follow whichever modes still carry the heat, so more scattering can raise them.", "Branches are counted from the lowest at each wavevector.", "The phonons' mesh has 315 wavevectors, and a listed mode's share of the heat is that of all its equivalent wavevectors together. The modes nearest Γ also stand for the longer waves that the mesh misses, so their shares, and those of the lowest frequencies, depend on the mesh.", "Tunnelling between branches is in the conductivity, and is left out of the shares of the heat and of the medians.", "Hydrogen's zero-point motion is large, and its effect on the force constants is left out. In our test, r²SCAN gave LiH 1.5 times its measured conductivity, and NaH 3 times a pressed pellet's.", "Wavevectors q are in the reciprocal axes of the conventional cell.", "The values leave out spin–orbit coupling.", "The remaining notes are on the crystal's structure and ground state.", "The gap in r²SCAN+rVV10 is typically 20 to 30% too narrow, by our tests.", "With spin–orbit coupling a gap in r²SCAN+rVV10 is usually too narrow, so it needn't be nearer the real one than the gap without."], "values": {"conductivity_W_per_m_K": 2.1, "conductivity_by_axis_W_per_m_K": {"a": 1.6, "b": 2.5, "c": 2.2}, "isotopically_pure_conductivity_W_per_m_K": 2.1, "conductivity_in_100_nm_grains_W_per_m_K": 1.8, "conductivity_by_axis_within_one_100_nm_grain_W_per_m_K": {"a": 1.3, "b": 2.2, "c": 1.9}, "frequency_below_which_heat_is_carried_in_100_nm_grains_cm-1": {"50%": 53, "90%": 205}, "percent_of_heat_by_the_lowest_three_branches_in_100_nm_grains": 68, "lattice_thermal_diffusivity_mm2_per_s": 0.91, "isochoric_heat_capacity_MJ_per_m3_K": 2.31, "heat_carriers": {"median_free_path_nm": null, "median_speed_km_per_s": 2.0, "median_lifetime_ps": null, "percent_of_heat_capacity_that_carries_half_the_heat": null}, "frequency_below_which_heat_is_carried_cm-1": {"50%": 49, "90%": 167}, "percent_of_heat_by_frequency_cm-1": {"0 to 50": 52, "50 to 100": 31, "100 to 150": 6, "150 to 200": 3, "200 to 250": 2, "250 to 300": 0, "300 to 350": 2, "over 350": 4}, "percent_of_heat_by_branch": {"1": 27, "2": 23, "3": 22, "4": 4, "5": 4, "6": 2, "7 to 60": 18}, "modes_that_carry_the_most_heat": [{"branch": 3, "at": "q = (1/9, 0, 0)", "equivalent_wavevectors": 2, "frequency_cm-1": 21, "speed_km_per_s": 3.0, "lifetime_ps": null, "percent_of_heat": null}, {"branch": 3, "at": "q = (0, 1/7, 0)", "equivalent_wavevectors": 2, "frequency_cm-1": 32, "speed_km_per_s": 3.6, "lifetime_ps": null, "percent_of_heat": null}, {"branch": 3, "at": "q = (1/9, 1/7, 1/5)", "equivalent_wavevectors": 8, "frequency_cm-1": 49, "speed_km_per_s": 3.2, "lifetime_ps": null, "percent_of_heat": null}, {"branch": 1, "at": "q = (1/9, 1/7, 1/5)", "equivalent_wavevectors": 8, "frequency_cm-1": 28, "speed_km_per_s": 2.1, "lifetime_ps": null, "percent_of_heat": null}, {"branch": 3, "at": "q = (1/9, 0, 1/5)", "equivalent_wavevectors": 4, "frequency_cm-1": 38, "speed_km_per_s": 3.4, "lifetime_ps": null, "percent_of_heat": null}, {"branch": 2, "at": "q = (1/9, 1/7, 1/5)", "equivalent_wavevectors": 8, "frequency_cm-1": 30, "speed_km_per_s": 2.2, "lifetime_ps": null, "percent_of_heat": null}, {"branch": 3, "at": "q = (0, 1/7, 1/5)", "equivalent_wavevectors": 4, "frequency_cm-1": 43, "speed_km_per_s": 3.4, "lifetime_ps": null, "percent_of_heat": null}, {"branch": 3, "at": "q = (0, 0, 1/5)", "equivalent_wavevectors": 2, "frequency_cm-1": 30, "speed_km_per_s": 3.4, "lifetime_ps": null, "percent_of_heat": null}], "heat_capacity_weighted_anharmonic_linewidth_percent_of_frequency": 2.6, "cubic_forces_at_classical_thermal_displacements_percent_of_harmonic": 16, "four_phonon_percent_of_heat_carrying_phonons_scattering": 7, "tunnelling_percent_of_conductivity": 12}, "structure": {"cell": {"a": 5.449, "b": 5.782, "c": 7.587}, "sites": [["H", "4a", 0.2411, 0.1755, 0.3678], ["I", "4a", 0.2102, 0.5916, 0.338], ["O", "4a", 0.0724, 0.9748, 0.2566], ["O", "4a", 0.1, 0.6657, 0.5538], ["O", "4a", 0.16, 0.6968, 0.9203]], "relaxed_in": "r²SCAN+rVV10", "starting_structure": "a measured one, of the deuterated compound, from the Crystallography Open Database"}, "ground_state": {"method": "r²SCAN+rVV10", "program": "dft", "energy_above_hull_meV_per_atom": 0, "magnetic_order": "none"}, "notes_on_the_results": {"notes": ["The isotopes' scattering is by Tamura's formula, with each atom's density of modes from our own sum over 16,666 wavevectors, in place of phono3py's widths.", "The four-phonon rates are our own sum of the golden rule. Beside the quartic constants, their amplitude has the cubic ones in second order, which cancel much of the quartic term where stiff bonds swing.", "Resonances, which the three-phonon rates already count, are subtracted from the four-phonon ones, and a rate that then falls below zero is set to zero.", "In a piezoelectric crystal single modes' lifetimes are sensitive to the dynamical quadrupoles, which are left out. So the listed modes have no lifetimes or shares of the heat, and only the speed is given for the carriers.", "The conductivity would be 7% higher without four-phonon scattering, and unchanged in the relaxation-time approximation.", "Our own correction for the longest sound waves, which phono3py's mesh samples poorly, gives 11% of the conductivity.", "The grains' walls are taken to scatter every phonon. The conductivity in grains includes 0.26 W/(m K) of tunnelling, which was calculated again with the walls' scattering added to the modes' widths. The values by axis within one grain include tunnelling.", "Tunnelling isn't calculated again for the mean values without four-phonon scattering and with one isotope of each element, but is held at 0.25 W/(m K).", "By the fitted force constants, the lowest optical mode at Γ is 66 cm⁻¹, moving the atoms mostly along b, with 80% of its kinetic energy on I and 20% on O; and the lowest mode of the waves that double the cell, at q = (0, 0, 1/2), is 43 cm⁻¹, moving the atoms mostly along b, with 75% of its kinetic energy on I and 24% on O. A mode can be low because its atoms are heavy, so these shares needn't show which atom is held most loosely.", "A separate calculation of its harmonic spectrum, by frozen waves, found no imaginary mode at its own wavevectors.", "The remaining notes are on the crystal's structure and ground state.", "Its volume ends 5% smaller than in the measured structure from which it began. The calculation leaves out thermal and zero-point expansion."]}, "run_times": {"this_property": ["Drawing of randomly displaced supercells: 2 s on 4 vCPUs (AMD EPYC).", "r²SCAN+rVV10 single point, 74 runs: from 4 s (60 atoms, 2×2×2 k-mesh) to 18 s (100 atoms, 6 k-points) on 16 vCPUs (AMD EPYC), summing to 14 min.", "r²SCAN DFPT permittivity and Born charges with their ground state (20 atoms, 36 k-points, further k-points of its own for the field's response): 17 s on 16 vCPUs (AMD EPYC).", "phono3py and our own script, phonon Boltzmann transport with three-phonon scattering and randomly sampled four-phonon processes, after a fit of force constants to given forces (20 atoms, 315 three-phonon q-points): 25 min on 16 vCPUs (AMD EPYC).", "Together these used 11 vCPU-hours."]}}